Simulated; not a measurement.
{"formula": "HgCd3Te4", "space_group": "I-42m", "property": "point defect", "of": {"defect": "Cd vacancy", "site": ["Cd", "2b", 0, 0, 0.5]}, "method": {"name": "r²SCAN+rVV10 supercell at one k-point, searched from several starting structures in PBEsol, corrected for its size, and set against HSE06's band edges", "program": "VASP 6.6.1, with our DFT code for the band edges and the permittivity, and pydefect 0.10.1 for the correction", "known_error": "This sort of defect wasn't checked systematically, but donors' levels deeper than 0.1 eV were 0.4 eV from measured ones on average, and anion vacancies' 0.6 eV; formation energies were 0.5 eV off for Schottky and Frenkel pairs, nearly all in halides, and a like calculation of neutral oxygen vacancies was 0.8 eV off."}, "notes": ["The remaining notes are on the crystal's structure and ground state.", "Without spin–orbit coupling, a narrow gap in r²SCAN+rVV10 of a compound of Sb, Te, Hg or Tl can be too wide as well as too narrow.", "With spin–orbit coupling a gap in r²SCAN+rVV10 is usually too narrow, so it needn't be nearer the real one than the gap without."], "caution": "Some of these results are doubtful; see the notes after them.", "values": {"host_band_gap_eV": 1.15, "stable_charges": [2, 0, -2], "further_charges_may_be_stable": true, "transition_levels": [{"charges": "+2/0", "above_valence_band_eV": 0.07, "below_conduction_band_eV": 1.07}, {"charges": "0/-2", "above_valence_band_eV": 0.38, "below_conduction_band_eV": 0.76}], "formation_energy_with_fermi_level_at_valence_band_top_eV": {"+2": 1.31, "0": 1.46, "-2": 2.22}, "formation_energy_with_fermi_level_in_mid_gap_eV": 1.08, "growth_for_these_energies": {"favours_the_defect": "most", "chemical_potentials_from_elements_at_0_K_eV": {"Cd": -1.03}, "in_equilibrium_with": ["elemental Te", "solid CdTe from the Materials Project"]}, "opposite_growth": {"chemical_potentials_from_elements_at_0_K_eV": {"Cd": -0.71}, "in_equilibrium_with": ["elemental Hg", "solid CdTe from the Materials Project", "solid HgTe from the Materials Project"], "adds_to_formation_energy_eV": 0.32}}, "structure": {"cell": {"a": 6.518, "c": 13.042}, "sites": [["Hg", "2a", 0, 0, 0], ["Cd", "2b", 0, 0, 0.5], ["Cd", "4d", 0, 0.5, 0.25], ["Te", "8i", 0.2494, 0.2494, 0.3747]], "relaxed_in": "r²SCAN+rVV10", "starting_structure": "a calculated one from the Alexandria database"}, "ground_state": {"method": "r²SCAN+rVV10", "program": "our DFT code", "energy_above_hull_meV_per_atom": 3, "magnetic_order": "none"}, "notes_on_the_results": {"notes": ["Charges from +4 to −2 were calculated, in a supercell of 48 atoms whose images lie 12.2 Å apart. There, at one mean-value k-point, away from Γ, VASP relaxed 30 defect structures with PBEsol, and then, with r²SCAN+rVV10, the best at each charge that the defect held. A relaxation stops, often at its first step in the second functional, once it is predicted to gain under 4 meV more in the first or 8 meV in the second, and that gain is counted. One that runs out of steps may have up to 50 meV left. The size correction (after Kumagai and Oba) uses a static permittivity of 12.9. Of two sites it is on the one that is lowest at a charge of −2, by 0.02 eV in PBEsol. Its other charges were started only there, and on another site its levels may differ.", "Aligned by the mean electrostatic potential, HSE06's valence-band top lies 0.21 eV below r²SCAN+rVV10's, and its conduction-band bottom 0.20 eV above r²SCAN+rVV10's, whose gap is 0.73 eV with the supercell's settings. These values leave out spin–orbit coupling, which narrows the ground state's gap by 0.25 eV. Unless it is said below, a deep level stays put while those edges move, so its depth changes by that edge's shift.", "The level (+2/0) takes more than one electron at once, and there the charge +1 lies at most 0.08 eV higher (which is what a free hole adds to the charge of 0), so the size of any negative U isn't known. The level (0/−2) takes more than one electron at once, but there the charge −1 lies 0.08 eV higher with its hole self-trapped (and its self-interaction taken out), so near that a negative U isn't shown.", "At a charge of −2, its 4 nearest Te (at first 2.82 Å away) move about 0.3 Å inwards. At a charge of 0, its 4 nearest Te (at first 2.82 Å away) move by 0.3 to 0.7 Å inwards, and two Te have formed a bond of 2.82 Å. At a charge of +2, its 4 nearest Te (at first 2.82 Å away) move about 0.65 Å inwards, and 4 atoms have between them formed 2 Te–Te bonds of 2.83 Å.", "These energies put the crystal 3 meV per atom above its competing phases of other formulas, which is within the functional's error, so it is taken as level with them, which narrows the chemical potentials' range or fixes them.", "The following capture's numbers are only for information, and aren't settled, since one of its two states is never stable. At a charge of −1 the defect can capture an electron from the conduction-band bottom, which frees 0.84 eV. The atoms then move, by 7.7 amu^½ Å in mass-weighted distance, and give 0.30 eV to phonons, so the emission peaks at 0.54 eV. Of that relaxation, 0.05 eV is the correction for the cell's size, mostly for the ions' polarisation beyond it. The motion and its forces are only those within the cell. By the forces that set off that motion, the phonons' mean energy is 9 meV, and so the Huang–Rhys factor is 34. That makes the band 0.12 eV wide at half its height in the cold, and 0.30 eV at 300 K. The two states' parabolas cross 0.24 eV up, which is the classical barrier to capture without light. Any error in HSE06's gap passes into these energies. This capture is at the level (−1/−2), 0.30 eV above the valence-band top and 0.84 eV below the conduction-band bottom. That isn't among the levels above, since the state at a charge of −1 misses being stable by 0.08 eV where it comes nearest. In that state the hole traps itself. 50% of its orbital is on one Te, with 6% on another Te, 4.5 Å away. The first Te's bond to Hg, of 2.77 Å, lengthens by 0.10 Å, and its 2 bonds to Cd, of 2.79 Å, lengthen by 0.06 Å. The Te moves 0.39 Å relative to those neighbours.", "At a charge of 0 or above, the vacancy's holes can bond the anions around it in many ways. So further starting structures brought those anions together, or moved one towards the empty site. The most promising new structures, if any, were also relaxed in r²SCAN+rVV10, and count where it finds them clearly lower. A still lower one isn't ruled out. That near the valence-band top, and at so high a charge, (+2/0) may not lie in the gap at all, given the error of the correction for the cell's size.", "With the Fermi level at the valence-band top, the formation energy is 1.92 eV at a charge of −1. By these runs that charge is never stable.", "With the Fermi level less than 0.04 eV below the conduction-band bottom its energy is below zero, so it would form until it had pushed the Fermi level back.", "The level (+2/0) lies inside r²SCAN's own valence band, and would leave the gap if it moved with that edge to HSE06's.", "Another form of this crystal is 1 meV per atom lower, so this one may be unstable to a distortion that this supercell can't hold."]}, "run_times": {"this_property": ["Our DFT code, r²SCAN single point, 2 runs (8 atoms): 5 s (32 k-points) and 15 s (147 k-points) on 4 vCPUs (Intel Xeon 6975P-C).", "Our DFT code, r²SCAN single point with band energies, 3 runs (8 atoms, 75 k-points): from 7 s (bands at 4 k-points) to 22 s (bands at 61 k-points) on 4 vCPUs (AMD EPYC), summing to 49 s.", "Our DFT code, HSE06 single point (8 atoms, 75 k-points): 80 s on 16 vCPUs (Intel Xeon).", "Our DFT code, r²SCAN DFPT Γ-point phonons, permittivity and Born charges with their ground state (8 atoms, 147 k-points, further k-points of its own for the field's response): 69 s on 16 vCPUs (AMD EPYC).", "pydefect, finite-size charge corrections, 36 runs: 1 to 4 s each on 4 vCPUs, summing to 86 s.", "Its runs, timed or not, include those on the perfect crystal, and any on an element, but not those behind its hull of competing phases."]}}